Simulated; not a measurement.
{"formula": "Ag2BrClF", "space_group": "C2/m", "property": "band gap", "method": {"name": "HSE06, without phonons or spin–orbit coupling", "program": "dft", "known_error": "In our tests HSE06 and r²SCAN disagreed on which magnets are half-metals, as on Co₂MnSi and Co₂FeSi, and we have no test of one spin's gap against measurement."}, "notes": ["HSE06 exaggerates a metal's splitting of the spins, and can make a half-metal of one that really has no such gap, or no moments.", "The calculation keeps the crystal's symmetry, so it could miss a gap that needs orbitals or charges to order, or atoms to pair.", "The remaining notes are on the crystal's structure and ground state.", "Without a U, r²SCAN+rVV10 can turn an insulating oxide or halide with moments into a metal.", "r²SCAN+rVV10 can give a metal moments that are too large, or that the real one lacks, and can choose the wrong order."], "caution": "The crystal's structure or ground state is in some doubt; see the notes after the results.", "values": {"band_gap_eV": 0.0, "gap_of_one_spin_eV": 3.63, "sizes_of_the_largest_moments_within_atomic_spheres_μB": {"Ag": 0.29, "Br": 0.21, "Cl": 0.19}}, "structure": {"cell": {"a": 13.427, "b": 3.862, "c": 8.657, "beta": 107.12}, "sites": [["Ag", "4i", 0.1709, 0, 0.3079], ["Ag", "4i", 0.3524, 0, 0.1249], ["Br", "4i", 0.1763, 0, 0.6411], ["Cl", "4i", 0.4602, 0, 0.7669], ["F", "4i", 0.1785, 0, 0.0321]], "relaxed_in": "r²SCAN+rVV10", "starting_structure": "a calculated one from the Alexandria database"}, "ground_state": {"method": "r²SCAN+rVV10", "program": "dft", "energy_above_hull_meV_per_atom": 24, "band_gap_eV": 0.0, "magnetic_order": "ferromagnetic", "kind_of_order_is_decided_in_this_method": false}, "notes_on_the_results": {"notes": ["It is a half-metal in HSE06: the majority spin has a gap of 3.63 eV, with the Fermi level about 0.5 eV above the gap's lower edge.", "In r²SCAN+rVV10 it is a half-metal too.", "The remaining notes are on the crystal's structure and ground state.", "The crystal's strongest bonds, judged by their lengths, formed layers before its relaxation, and now form a three-dimensional network.", "The magnetic order is undecided, since the lowest states are too close to rank with confidence."]}, "run_times": {"this_property": ["HSE06 single point with band energies (10 atoms, 80 k-points, bands at 15 k-points, spin-polarised): 70 s on 16 vCPUs (Intel Xeon).", "PBEsol+U single point (10 atoms, 16 k-points, spin-polarised): 5 s on 4 vCPUs (AMD EPYC).", "HSE06 single point (10 atoms, 80 k-points, spin-polarised): 28 s on 16 vCPUs (AMD EPYC).", "Together these used 26 vCPU-minutes."]}}